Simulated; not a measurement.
{"material": "amorphous Ge₂₆Sb₁₃Te₅₅S₆", "family": "selector and phase-change alloys", "design": {"base": "Te", "second": "Sb", "second_percent": 13, "third": "Ge", "third_percent": 26, "fourth": "S", "fourth_percent": 6}, "nominal_atomic_percent": {"Ge": 26.0, "S": 6.0, "Sb": 13.0, "Te": 55.0}, "method": "One cell of this glass, which learned potentials quenched from the melt and DFT then relaxed. One cell's values scatter about the glass's. The melts were cooled under a load, which was chosen to bring six trial glasses near their measured densities. So fast a quench leaves more disorder than a real glass has, and the composition may really crystallise or unmix. VASP then calculated the cells in r²SCAN+rVV10 at one k-point, without spin. A cell counts as relaxed if no force is over 0.15 eV/Å. A learned potential proposes how the ions follow a strain or a field, and directions in which it slides are pinned. That can leave one cell's modulus a fifth too high. The moduli are Voigt's averages, an upper bound. Neighbours are counted within 0.4 Å of the sum of their covalent radii but not across four-membered rings, and their means are over the atoms. The mean bond length averages each kind of bond's median. The formation energy is from the elements' crystals and molecules, whose runs had their own cutoff and k-meshes, with no correction. The electrons' responses are plain r²SCAN's. The spectrum is of independent electrons on a finer mesh, with the empty bands raised by HSE06's shift. Tauc's line is fitted where α is 100,000 to 400,000 per cm. The index is at 1550 nm, from that spectrum alone. The index leaves out the defects' absorption, below the Tauc gap or under 0.25 eV in r²SCAN. A nearly gapless cell's index can be a fifth from the others'.", "check_against_measurements": {"summary": "Against measurements on chalcogenide films and glasses, this method's mean error, and its root-mean-square error in a change, were: density 3% low and 4% (32 cases, and 1 with no value); Young's modulus 14% low and 20% (32 cases); index 7% high and 11% (18 cases); dielectric constant κ 4% high and 24% (8 cases, and 2 with no value); Tauc gap 22% low and 29% (27 cases). Over amorphous materials of all sorts, they were 1% high and 2% for 50 bond lengths, and 1% high and 13% for 53 coordination numbers. Between like materials the Tauc gap did no better than predicting no change. There were too few cases to judge dielectric constant κ. No formation energy or thermal conductivity was compared.", "properties": {"density": {"bar": "met", "least_change_taken_as_resolved": "10%"}, "Young's modulus": {"bar": "missed, with an error in a change of 20%, against a bar of 13% and 44% for predicting no change", "least_change_taken_as_resolved": "22%"}, "refractive index": {"bar": "missed, with an error in a change of 11%, against a bar of 3.5% and 22% for predicting no change", "least_change_taken_as_resolved": "13%"}, "mean bond length": {"bar": "missed, with an error in a change of 2.7% among films, against a bar of 2% and 22% for predicting no change", "least_change_taken_as_resolved": "4%"}, "mean coordination number": {"bar": "missed, with an error in a change of 13% (15% among films), against a bar of 10% and 69% for predicting no change", "least_change_taken_as_resolved": "17%"}}, "failed": {"Tauc gap, between like materials": "an error in a change of 29%, against a bar of 9% and 24% for predicting no change"}}, "atoms_in_the_cell": {"Ge": 25, "S": 6, "Sb": 12, "Te": 53}, "density_g_per_cm3": 5.452, "youngs_modulus_gpa": 22.515, "mean_coordination": 2.646, "mean_bond_length_angstrom": 2.718, "formation_energy_ev_per_atom": 0.026, "refractive_index": 4.486, "tauc_gap_ev": 0.681, "bulk_modulus_gpa": 18.835, "shear_modulus_gpa": 8.654, "electronic_dielectric_constant": 15.824, "hse06_gap_between_levels_at_gamma_ev": 0.859, "failures": [], "structure_from_the_learned_potential": {"cubic_cell_side_angstrom": 14.483, "positions_angstrom": {"Ge": [[11.651, 8.658, 3.694], [10.083, 9.691, 11.009], [0.403, 13.149, 1.036], [1.184, 4.322, 9.727], [10.303, 9.137, 7.321], [7.878, 9.759, 2.833], [9.308, 5.173, 7.519], [5.317, 11.853, 4.897], [7.986, 8.182, 6.744], [4.75, 3.418, 10.606], [2.072, 1.55, 12.781], [10.974, 11.551, 1.277], [1.147, 7.54, 8.118], [2.212, 13.544, 9.788], [12.266, 6.654, 0.173], [14.436, 10.031, 4.122], [2.322, 3.233, 6.391], [1.532, 6.727, 2.366], [13.46, 5.125, 8.846], [12.785, 1.044, 8.135], [1.596, 11.073, 9.949], [12.81, 2.491, 2.926], [14.083, 13.669, 3.471], [12.858, 11.605, 8.352], [11.3, 5.303, 6.01]], "S": [[13.531, 7.357, 8.889], [13.225, 4.355, 6.73], [1.749, 2.498, 8.595], [8.099, 6.142, 5.775], [11.715, 7.579, 5.765], [8.737, 12.132, 0.988]], "Sb": [[4.772, 1.732, 2.679], [6.114, 4.709, 0.093], [7.707, 6.384, 11.299], [14.25, 3.733, 1.006], [6.256, 10.1, 9.856], [8.442, 12.586, 13.088], [4.139, 6.156, 5.15], [8.787, 1.677, 2.854], [11.88, 0.82, 13.576], [6.104, 1.515, 6.337], [2.659, 9.961, 0.961], [9.314, 1.352, 10.185]], "Te": [[2.749, 6.423, 9.781], [14.282, 10.356, 1.394], [1.509, 1.471, 0.87], [14.238, 7.446, 13.059], [4.797, 4.197, 7.1], [5.039, 6.022, 12.321], [1.738, 9.956, 7.531], [6.683, 14.155, 2.53], [9.378, 7.497, 2.528], [11.578, 4.222, 10.336], [2.22, 7.024, 14.337], [5.323, 12.796, 14.396], [4.678, 1.587, 12.635], [2.654, 8.788, 3.562], [6.32, 9.217, 4.926], [7.416, 3.679, 10.085], [3.21, 9.79, 11.629], [10.068, 11.201, 3.991], [13.657, 10.682, 10.768], [4.455, 12.292, 11.82], [3.589, 0.758, 5.115], [9.715, 0.429, 5.248], [10.939, 13.615, 8.568], [7.734, 9.315, 12.288], [13.41, 6.453, 2.655], [1.233, 3.981, 12.316], [10.832, 4.129, 3.629], [0.668, 13.973, 11.952], [1.629, 12.181, 4.665], [13.037, 1.808, 10.758], [1.358, 6.141, 5.931], [12.596, 12.076, 5.003], [8.841, 11.06, 9.055], [6.743, 3.541, 3.64], [2.797, 4.521, 3.173], [11.131, 11.816, 12.603], [5.934, 9.36, 0.933], [11.749, 3.634, 14.174], [11.655, 0.262, 2.01], [6.141, 7.577, 8.541], [5.27, 6.817, 1.83], [9.024, 2.392, 7.168], [7.099, 14.091, 9.964], [0.232, 13.6, 7.891], [14.19, 1.436, 4.848], [9.061, 1.022, 13.25], [10.544, 8.917, 0.363], [4.773, 11.863, 7.534], [7.126, 13.078, 6.467], [4.969, 1.041, 8.954], [8.716, 5.387, 13.829], [10.189, 7.219, 9.254], [2.946, 12.662, 2.148]]}}, "structure_relaxed_by_dft": {"cubic_cell_side_angstrom": 14.607, "positions_angstrom": {"Ge": [[11.718, 8.689, 3.902], [9.66, 9.969, 11.005], [0.424, 13.372, 1.076], [1.299, 4.289, 9.664], [10.461, 9.259, 7.502], [7.988, 9.732, 3.031], [9.495, 5.167, 7.656], [5.32, 11.634, 4.94], [8.217, 8.086, 6.906], [4.663, 3.635, 10.862], [2.184, 1.527, 12.838], [10.936, 11.532, 1.25], [1.272, 7.594, 8.11], [2.207, 13.698, 9.746], [12.344, 6.658, 0.282], [14.542, 10.162, 4.139], [2.309, 3.258, 6.307], [1.574, 6.861, 2.362], [13.689, 5.11, 8.858], [12.771, 0.973, 8.315], [1.589, 11.213, 9.992], [12.952, 2.529, 3.005], [14.206, 13.796, 3.51], [12.849, 11.673, 8.465], [11.461, 5.24, 6.119]], "S": [[13.787, 7.36, 8.893], [13.45, 4.339, 6.732], [1.798, 2.447, 8.52], [8.324, 6.102, 5.8], [11.818, 7.575, 5.99], [8.703, 12.129, 0.965]], "Sb": [[4.91, 1.757, 2.58], [6.055, 4.778, 0.184], [7.899, 6.293, 11.517], [14.388, 3.766, 1.05], [6.123, 10.011, 9.955], [8.308, 12.59, 13.219], [4.205, 6.186, 5.057], [8.924, 1.853, 2.87], [11.97, 0.789, 13.727], [6.046, 1.594, 6.296], [2.607, 10.149, 0.946], [9.29, 1.409, 10.383]], "Te": [[2.82, 6.449, 9.798], [14.39, 10.551, 1.373], [1.62, 1.576, 0.817], [14.24, 7.451, 13.199], [4.79, 4.262, 7.069], [5.183, 6.097, 12.402], [1.916, 10.023, 7.593], [6.862, 14.382, 2.537], [9.47, 7.479, 2.711], [11.759, 4.238, 10.336], [2.133, 7.205, 14.402], [5.42, 13.04, 14.389], [4.807, 1.641, 12.679], [2.744, 8.905, 3.549], [6.447, 9.083, 5.114], [7.365, 3.697, 10.18], [3.123, 9.992, 11.82], [10.128, 11.306, 3.972], [13.799, 10.779, 10.843], [4.497, 12.447, 11.844], [3.59, 0.854, 5.036], [9.902, 0.761, 5.358], [10.958, 13.644, 8.909], [7.604, 9.329, 12.488], [13.576, 6.548, 2.705], [1.498, 4.0, 12.254], [11.019, 4.293, 3.623], [0.713, 14.085, 11.994], [1.64, 12.319, 4.68], [13.236, 1.811, 10.914], [1.448, 6.237, 5.894], [12.707, 12.198, 5.03], [8.595, 11.167, 8.924], [6.802, 3.692, 3.522], [2.807, 4.601, 3.055], [11.058, 11.566, 12.593], [6.106, 9.52, 1.093], [11.911, 3.612, 14.273], [11.754, 0.331, 2.073], [6.382, 7.455, 8.728], [5.217, 7.003, 1.786], [8.916, 2.487, 7.335], [7.135, 14.242, 9.898], [0.136, 13.669, 7.94], [14.298, 1.414, 4.93], [9.13, 0.902, 13.375], [10.516, 8.854, 0.435], [4.861, 11.92, 7.568], [7.058, 13.186, 6.319], [5.027, 1.135, 8.955], [8.716, 5.206, 14.127], [10.642, 7.861, 9.859], [2.991, 12.826, 2.192]]}}, "run_times": ["melt and quench on a learned NEP in LAMMPS, and an anneal on PET-MAD-S 1.6, 6 runs (96 to 104 atoms): 1,184 to 1,443 s each on 4 vCPUs (AMD EPYC).", "r²SCAN+rVV10 relaxation in VASP, 6 runs (96 to 104 atoms): 657 to 1,705 s each on 16 vCPUs (AMD EPYC, Intel Xeon).", "r²SCAN response to a field in VASP (96 atoms): 3,322 s on 16 vCPUs (AMD EPYC).", "r²SCAN+rVV10 force constants in VASP (96 atoms): 1,166 s on 16 vCPUs (AMD EPYC).", "r²SCAN+rVV10 elastic constants in VASP, 6 runs (96 to 104 atoms): 818 to 1,713 s each on 16 vCPUs (AMD EPYC, Intel Xeon).", "HSE06 levels in VASP, 4 runs (96 to 104 atoms): 168 to 292 s each on 16 vCPUs (AMD EPYC, Intel Xeon).", "r²SCAN optical spectrum in VASP, 4 runs (96 to 104 atoms): 745 to 1,434 s each on 16 vCPUs (AMD EPYC).", "r²SCAN response to a field in VASP, with no result, 3 runs: 52 to 363 s each on 16 vCPUs (AMD EPYC)."]}